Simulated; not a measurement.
{"material": "Ga(010) on YF₃(111) (β-YF₃ structure)", "family": "metal films on oxides and halides", "design": {"metal": "Ga(010)", "substrate": "YF3(111)"}, "interface": "Ga(010) on YF₃(111) (β-YF₃ structure)", "metal_structure": "α-gallium", "model": "A clean film on a clean face, at 0 K. It is strained to a common cell with at least six of its atoms to a layer, and never to a smaller one or a multiple of that, even where the two lattices match, so it usually meets the face at many different sites. The work of adhesion is the work to part them, or twice the metal's surface energy if that is less. The contact angle follows from it by the Young–Dupré equation.", "method": "r²SCAN+rVV10 with PAW at 450 eV, in the DFT code. The learned potential PET-MAD searched for the face's reconstruction and the film's placing, and DFT relaxed the lowest that it found, with the ceramic's lower half held and the film's outer layers rigid. There is no dipole correction. Each material's crystal and surface energy, and an insulator's band edges, were calculated once beforehand, and aren't among this design's timed runs.", "check_against_measurements": {"summary": "The work of adhesion was compared with published wetting, mostly read at second hand (Harding 1970, Ogino 1973, Li 1992, Gladkikh 2015, and others). Nearly all is of liquid drops, whose works were divided by 0.78, the median ratio of the liquids' measured tensions to the calculated surface energies. On 46 pairs, changes were 0.73 J/m² off, against 0.84 for predicting none, but changes of substrate alone were no better than predicting none, and Fe, Co and Ni on silica came out about 1 J/m² too low. So the least change is supported only for a change of metal. A single contact angle, fitted to all pairs, does better, at 0.60. Pairs that reacted in the laboratory were left out, though some are allowed here, such as Ti on MgO. The angle was not scored, and the height and the barrier are unchecked. Three pairs that were found later, on Y₂O₃ and BaTiO₃, were missed by 0.4 to 0.6 J/m², and leave those figures nearly as they are. Only 16 of the listed crystals were compared, so the rest are unchecked, as are films of Sb, Bi and compounds.", "properties": {"work of adhesion": {"bar": "missed, with an error in a change of 0.73 J/m² where at most 0.45 was allowed, and 73% of signs right where 80% were needed", "least_change_taken_as_resolved": "0.8 J/m²"}}, "failed": {"a work of adhesion's change between two substrates": "an error in a change of 0.68 J/m², against a bar of 0.45 and 0.60 for predicting no change"}}, "caution": "Some of these results are doubtful; see the notes after them.", "work_of_adhesion_J_per_m2": 0.41, "work_to_part_J_per_m2": 0.41, "work_to_part_before_sides_relax_J_per_m2": 0.73, "work_to_part_by_PET_MAD_J_per_m2": 0.37, "given_back_as_sides_relax_J_per_m2": {"film": 0.07, "ceramic": 0.26}, "contact_angle_degrees": 134, "metal_surface_energy_J_per_m2": 1.32, "ceramic_surface_energy_mean_of_both_faces_J_per_m2": 0.97, "first_layer_above_highest_ceramic_atom_angstrom": 1.48, "first_layer_to_nearest_ceramic_atom": {"Ga–F": {"least_angstrom": 2.0, "mean_angstrom": 2.86, "film_atoms": 12, "film_atoms_near_the_least": 2, "near_means_within_angstrom": 0.35}, "Ga–Y": {"least_angstrom": 3.02, "mean_angstrom": 3.72, "film_atoms": 12, "film_atoms_near_the_least": 3, "near_means_within_angstrom": 0.35}}, "in_the_top_angstrom_of_a_cell_of_the_bare_face": "4 F", "area_angstrom2": 119.0, "film_principal_strains": [0.047, -0.054], "angle_as_laid_between_film_shortest_in_plane_bond_and_face_shortest_repeat_degrees": 0.3, "k_mesh": [3, 2, 1], "electron_barrier_with_HSE06_edges_eV": 4.09, "ceramic_HSE06_gap_on_its_mesh_eV": 10.32, "barrier_range_over_the_middle_atoms_eV": 0.77, "barrier_definition": "The bulk's HSE06 conduction edge, lined up on the electrostatic potential at the slab's middle atoms, less the slab's r²SCAN+rVV10 Fermi level. The range is the span of those atoms' line-ups. That span is between single sites of a thin, relaxed slab, and isn't the mean's error. In 173 test designs the innermost atoms alone moved the mean by at most about 0.25 eV.", "bulk_HSE06_and_r2SCAN_edges_seconds_on_16_CPUs": 31, "crystals": ["YF₃ is indexed in Pnma, with a = 6.364 Å, b = 6.838 Å, c = 4.347 Å, as DFT relaxed it. It started from the Crystallography Open Database's entry 4124705, which PET-MAD relaxed first.", "Ga is indexed in Cmce, with a = 4.461 Å, b = 7.564 Å, c = 4.491 Å, as DFT relaxed it."], "structure_relaxed_by_PET_MAD": {"cell_angstrom": [[-5.256, 7.723, 0.0], [-10.159, -7.723, 0.0], [0.0, 0.0, 31.509]], "elements": ["F", "F", "F", "F", "F", "F", "F", "F", "Y", "Y", "F", "F", "F", "F", "Y", "Y", "Y", "Y", "F", "F", "F", "F", "Y", "Y", "F", "F", "F", "F", "F", "F", "F", "F", "F", "F", "F", "F", "F", "F", "F", "F", "Y", "Y", "F", "F", "F", "F", "Y", "Y", "Y", "Y", "F", "F", "F", "F", "Y", "Y", "F", "F", "F", "F", "F", "F", "F", "F", "F", "F", "F", "F", "F", "F", "F", "F", "Y", "Y", "F", "F", "F", "F", "Y", "Y", "Y", "Y", "F", "F", "F", "F", "Y", "Y", "F", "F", "F", "F", "F", "F", "F", "F", "Ga", "Ga", "Ga", "Ga", "Ga", "Ga", "Ga", "Ga", "Ga", "Ga", "Ga", "Ga", "Ga", "Ga", "Ga", "Ga", "Ga", "Ga", "Ga", "Ga", "Ga", "Ga", "Ga", "Ga", "Ga", "Ga", "Ga", "Ga", "Ga", "Ga", "Ga", "Ga", "Ga", "Ga", "Ga", "Ga", "Ga", "Ga", "Ga", "Ga", "Ga", "Ga", "Ga", "Ga", "Ga", "Ga", "Ga", "Ga", "Ga", "Ga", "Ga", "Ga", "Ga", "Ga", "Ga", "Ga", "Ga", "Ga", "Ga", "Ga", "Ga", "Ga", "Ga", "Ga", "Ga", "Ga", "Ga", "Ga", "Ga", "Ga", "Ga", "Ga"], "positions_angstrom": [[-11.146, -0.928, 5.5], [-3.438, -0.928, 5.5], [-6.653, 1.328, 5.818], [-9.105, -6.395, 5.818], [-11.129, -4.061, 6.091], [-8.677, 3.662, 6.091], [-13.343, -2.385, 6.112], [-5.636, -2.385, 6.112], [-13.104, -0.273, 6.529], [-5.397, -0.273, 6.529], [-5.092, 3.462, 6.693], [-7.544, -4.262, 6.693], [-3.566, 1.261, 6.56], [-11.274, 1.261, 6.56], [-9.705, -0.399, 7.004], [-1.998, -0.399, 7.004], [-2.931, 3.373, 7.166], [-10.638, 3.373, 7.166], [-1.232, 1.601, 7.388], [-8.939, 1.601, 7.388], [-5.026, 6.955, 7.369], [-7.478, -0.768, 7.369], [-9.539, -4.764, 7.475], [-7.087, 2.959, 7.475], [-9.298, -2.45, 7.773], [-6.847, 5.274, 7.773], [-11.646, -0.984, 8.098], [-3.938, -0.984, 8.098], [-5.696, 1.221, 8.188], [-13.403, 1.221, 8.188], [-11.407, -3.741, 8.595], [-8.955, 3.982, 8.595], [-3.597, 4.926, 8.676], [-6.049, -2.798, 8.676], [-9.341, -0.24, 9.17], [-1.634, -0.24, 9.17], [-3.288, 2.166, 9.217], [-10.995, 2.166, 9.217], [-5.745, 3.548, 9.325], [-8.196, -4.175, 9.325], [-5.464, 5.787, 9.659], [-7.916, -1.936, 9.659], [-10.079, -5.864, 9.786], [-7.628, 1.859, 9.786], [-13.772, -0.612, 9.885], [-6.065, -0.612, 9.885], [-12.077, -2.146, 10.058], [-4.37, -2.146, 10.058], [-5.447, 1.574, 10.385], [-13.16, 1.579, 10.382], [-11.457, 0.04, 10.639], [-3.742, 0.031, 10.632], [-9.854, -2.444, 10.734], [-7.426, 5.292, 10.691], [-1.897, 1.412, 10.771], [-9.566, 1.374, 10.796], [-11.764, -4.117, 11.161], [-9.304, 3.589, 11.168], [-4.058, 4.997, 11.308], [-6.47, -2.758, 11.276], [-8.193, -0.426, 11.388], [-5.754, 7.386, 11.302], [-3.757, 2.263, 11.803], [-11.444, 2.252, 11.779], [-6.092, 3.21, 11.867], [-8.542, -4.554, 12.074], [-11.84, -1.842, 12.269], [-4.052, -1.839, 12.357], [-5.854, 0.434, 12.415], [-13.628, 0.477, 12.434], [-10.72, -5.817, 12.705], [-8.17, 1.856, 12.69], [-10.456, -3.55, 13.02], [-7.927, 4.141, 12.95], [-2.346, 0.181, 13.108], [-10.02, 0.244, 13.055], [-8.477, -2.337, 13.36], [-6.102, 5.528, 13.16], [-4.413, 3.853, 13.317], [-6.708, -3.862, 13.259], [-7.814, -0.177, 13.585], [-5.421, 7.578, 13.453], [-13.898, -1.564, 13.988], [-6.134, -1.757, 13.93], [-12.455, -3.972, 13.84], [-9.89, 3.612, 13.819], [-11.996, -0.255, 13.834], [-4.355, -0.225, 13.954], [-4.189, 1.919, 14.358], [-12.208, 1.896, 14.264], [-6.415, 3.398, 14.375], [-9.5, -4.272, 15.002], [-10.827, -1.959, 14.522], [-3.135, -1.976, 14.795], [-6.257, 0.448, 15.012], [-14.917, 0.64, 15.365], [-15.401, 0.972, 17.247], [-17.982, 4.899, 16.961], [-18.7, -1.585, 16.987], [-21.431, 2.319, 17.058], [-21.901, -4.142, 16.683], [-24.617, -0.314, 16.536], [-17.998, 0.98, 16.756], [-20.545, 4.851, 16.67], [-21.221, -1.67, 17.321], [-23.986, 2.268, 16.544], [-24.542, -4.163, 16.914], [-27.295, -0.27, 16.831], [-13.909, -0.947, 18.455], [-16.594, 3.014, 18.391], [-17.376, -3.532, 18.414], [-20.019, 0.434, 18.484], [-20.577, -6.309, 18.345], [-23.437, -2.241, 18.419], [-16.55, -1.052, 18.39], [-19.203, 2.943, 18.344], [-19.932, -3.749, 18.444], [-22.746, 0.39, 18.369], [-23.205, -6.07, 18.372], [-25.98, -2.052, 18.32], [-16.974, -0.356, 20.802], [-19.602, 3.506, 20.802], [-20.361, -2.93, 20.802], [-22.988, 0.932, 20.802], [-23.747, -5.504, 20.802], [-26.375, -1.643, 20.802], [-16.148, 2.206, 20.802], [-18.776, 6.067, 20.802], [-19.535, -0.369, 20.802], [-22.162, 3.493, 20.802], [-22.921, -2.943, 20.802], [-25.549, 0.919, 20.802], [-15.66, -2.286, 22.227], [-18.288, 1.575, 22.227], [-19.047, -4.861, 22.227], [-21.674, -0.999, 22.227], [-22.433, -7.435, 22.227], [-25.061, -3.574, 22.227], [-14.834, 0.275, 22.227], [-17.462, 4.137, 22.227], [-18.221, -2.3, 22.227], [-20.848, 1.562, 22.227], [-21.607, -4.874, 22.227], [-24.235, -1.012, 22.227], [-15.281, 0.932, 24.584], [-17.909, 4.793, 24.584], [-18.668, -1.643, 24.584], [-21.295, 2.219, 24.584], [-22.054, -4.217, 24.584], [-24.682, -0.356, 24.584], [-17.842, 0.919, 24.584], [-20.469, 4.78, 24.584], [-21.228, -1.656, 24.584], [-23.856, 2.206, 24.584], [-24.614, -4.23, 24.584], [-27.242, -0.369, 24.584], [-13.967, -0.999, 26.009], [-16.595, 2.862, 26.009], [-17.354, -3.574, 26.009], [-19.981, 0.288, 26.009], [-20.74, -6.148, 26.009], [-23.368, -2.286, 26.009], [-16.528, -1.012, 26.009], [-19.155, 2.849, 26.009], [-19.914, -3.587, 26.009], [-22.542, 0.275, 26.009], [-23.3, -6.161, 26.009], [-25.928, -2.299, 26.009]]}, "structure_relaxed_by_DFT": {"cell_angstrom": [[-5.256, 7.723, 0.0], [-10.159, -7.723, 0.0], [0.0, 0.0, 31.509]], "elements": ["F", "F", "F", "F", "F", "F", "F", "F", "Y", "Y", "F", "F", "F", "F", "Y", "Y", "Y", "Y", "F", "F", "F", "F", "Y", "Y", "F", "F", "F", "F", "F", "F", "F", "F", "F", "F", "F", "F", "F", "F", "F", "F", "Y", "Y", "F", "F", "F", "F", "Y", "Y", "Y", "Y", "F", "F", "F", "F", "Y", "Y", "F", "F", "F", "F", "F", "F", "F", "F", "F", "F", "F", "F", "F", "F", "F", "F", "Y", "Y", "F", "F", "F", "F", "Y", "Y", "Y", "Y", "F", "F", "F", "F", "Y", "Y", "F", "F", "F", "F", "F", "F", "F", "F", "Ga", "Ga", "Ga", "Ga", "Ga", "Ga", "Ga", "Ga", "Ga", "Ga", "Ga", "Ga", "Ga", "Ga", "Ga", "Ga", "Ga", "Ga", "Ga", "Ga", "Ga", "Ga", "Ga", "Ga", "Ga", "Ga", "Ga", "Ga", "Ga", "Ga", "Ga", "Ga", "Ga", "Ga", "Ga", "Ga", "Ga", "Ga", "Ga", "Ga", "Ga", "Ga", "Ga", "Ga", "Ga", "Ga", "Ga", "Ga", "Ga", "Ga", "Ga", "Ga", "Ga", "Ga", "Ga", "Ga", "Ga", "Ga", "Ga", "Ga", "Ga", "Ga", "Ga", "Ga", "Ga", "Ga", "Ga", "Ga", "Ga", "Ga", "Ga", "Ga"], "positions_angstrom": [[-11.146, -0.928, 5.5], [-3.438, -0.928, 5.5], [-6.653, 1.328, 5.818], [-9.105, -6.395, 5.818], [-11.129, -4.061, 6.091], [-8.677, 3.662, 6.091], [-13.343, -2.385, 6.112], [-5.636, -2.385, 6.112], [-13.104, -0.273, 6.529], [-5.397, -0.273, 6.529], [-5.092, 3.462, 6.693], [-7.544, -4.262, 6.693], [-3.566, 1.261, 6.56], [-11.274, 1.261, 6.56], [-9.705, -0.399, 7.004], [-1.998, -0.399, 7.004], [-2.931, 3.373, 7.166], [-10.638, 3.373, 7.166], [-1.232, 1.601, 7.388], [-8.939, 1.601, 7.388], [-5.026, 6.955, 7.369], [-7.478, -0.768, 7.369], [-9.539, -4.764, 7.475], [-7.087, 2.959, 7.475], [-9.298, -2.45, 7.773], [-6.847, 5.274, 7.773], [-11.646, -0.984, 8.098], [-3.938, -0.984, 8.098], [-5.696, 1.221, 8.188], [-13.403, 1.221, 8.188], [-11.407, -3.741, 8.595], [-8.955, 3.982, 8.595], [-3.597, 4.926, 8.676], [-6.049, -2.798, 8.676], [-9.341, -0.24, 9.17], [-1.634, -0.24, 9.17], [-3.288, 2.166, 9.217], [-10.995, 2.166, 9.217], [-5.745, 3.548, 9.325], [-8.196, -4.175, 9.325], [-5.464, 5.787, 9.659], [-7.916, -1.936, 9.659], [-10.079, -5.864, 9.786], [-7.628, 1.859, 9.786], [-13.772, -0.612, 9.885], [-6.065, -0.612, 9.885], [-12.077, -2.146, 10.058], [-4.37, -2.146, 10.058], [-5.446, 1.574, 10.395], [-13.159, 1.575, 10.398], [-11.461, 0.036, 10.608], [-3.747, 0.035, 10.586], [-9.86, -2.44, 10.699], [-7.426, 5.299, 10.657], [-1.903, 1.386, 10.804], [-9.571, 1.364, 10.826], [-11.759, -4.129, 11.117], [-9.294, 3.582, 11.127], [-4.053, 4.975, 11.266], [-6.494, -2.785, 11.247], [-8.172, -0.418, 11.358], [-5.732, 7.378, 11.286], [-3.761, 2.273, 11.769], [-11.452, 2.254, 11.76], [-6.094, 3.207, 11.844], [-8.547, -4.566, 12.014], [-11.842, -1.846, 12.233], [-4.086, -1.832, 12.276], [-5.846, 0.444, 12.387], [-13.629, 0.475, 12.425], [-10.711, -5.832, 12.668], [-8.17, 1.852, 12.659], [-10.434, -3.555, 12.945], [-7.929, 4.158, 12.926], [-2.361, 0.193, 12.989], [-10.03, 0.227, 12.961], [-8.479, -2.311, 13.257], [-6.081, 5.522, 13.087], [-4.413, 3.84, 13.311], [-6.751, -3.883, 13.276], [-7.806, -0.171, 13.572], [-5.435, 7.57, 13.462], [-13.903, -1.583, 13.923], [-6.142, -1.769, 13.869], [-12.438, -3.991, 13.751], [-9.914, 3.612, 13.724], [-11.989, -0.291, 13.836], [-4.354, -0.262, 13.937], [-4.186, 1.887, 14.291], [-12.181, 1.844, 14.218], [-6.412, 3.404, 14.338], [-9.367, -4.307, 14.802], [-10.77, -1.987, 14.458], [-3.09, -1.99, 14.604], [-6.251, 0.411, 14.986], [-14.928, 0.589, 15.363], [-15.325, 1.052, 17.276], [-17.99, 4.893, 16.743], [-18.701, -1.464, 17.013], [-21.561, 2.363, 17.184], [-21.905, -4.108, 16.612], [-24.728, -0.318, 16.484], [-17.958, 1.026, 16.711], [-20.573, 4.883, 16.68], [-21.211, -1.671, 17.415], [-24.073, 2.263, 16.387], [-24.53, -4.168, 16.783], [-27.315, -0.296, 16.855], [-13.896, -0.992, 18.419], [-16.652, 3.069, 18.344], [-17.441, -3.376, 18.427], [-20.098, 0.489, 18.488], [-20.542, -6.286, 18.338], [-23.487, -2.262, 18.373], [-16.527, -0.946, 18.387], [-19.24, 2.95, 18.289], [-19.938, -3.764, 18.415], [-22.846, 0.358, 18.336], [-23.159, -6.073, 18.359], [-26.026, -2.131, 18.293], [-16.974, -0.353, 20.777], [-19.602, 3.509, 20.777], [-20.36, -2.927, 20.777], [-22.988, 0.934, 20.777], [-23.747, -5.502, 20.777], [-26.374, -1.64, 20.777], [-16.148, 2.209, 20.777], [-18.776, 6.07, 20.777], [-19.534, -0.366, 20.777], [-22.162, 3.496, 20.777], [-22.921, -2.94, 20.777], [-25.548, 0.922, 20.777], [-15.66, -2.284, 22.202], [-18.288, 1.578, 22.202], [-19.047, -4.858, 22.202], [-21.674, -0.996, 22.202], [-22.433, -7.432, 22.202], [-25.061, -3.571, 22.202], [-14.834, 0.278, 22.202], [-17.462, 4.14, 22.202], [-18.22, -2.297, 22.202], [-20.848, 1.565, 22.202], [-21.607, -4.871, 22.202], [-24.235, -1.009, 22.202], [-15.281, 0.934, 24.559], [-17.909, 4.796, 24.559], [-18.667, -1.64, 24.559], [-21.295, 2.222, 24.559], [-22.054, -4.214, 24.559], [-24.681, -0.353, 24.559], [-17.841, 0.922, 24.559], [-20.469, 4.783, 24.559], [-21.228, -1.653, 24.559], [-23.855, 2.209, 24.559], [-24.614, -4.227, 24.559], [-27.242, -0.366, 24.559], [-13.967, -0.996, 25.984], [-16.595, 2.865, 25.984], [-17.354, -3.571, 25.984], [-19.981, 0.291, 25.984], [-20.74, -6.145, 25.984], [-23.368, -2.284, 25.984], [-16.527, -1.009, 25.984], [-19.155, 2.852, 25.984], [-19.914, -3.584, 25.984], [-22.541, 0.278, 25.984], [-23.3, -6.158, 25.984], [-25.928, -2.296, 25.984]]}, "notes_on_the_results": {"warnings": ["The ceramic's top, from which the height is taken, is at its highest F, and 0.40 Å above the bare face's. Of the atoms in its outer 1 Å, 2 of 8 F have risen by 0.40 Å and 2 of 8 F have sunk by 0.14 to 0.20 Å. The rest have kept their heights within 0.1 Å.", "Ga(010) is a costly face of α-Ga (1.32 J/m², against 0.75 for (100) by the same method), so it overstates how strongly gallium can hold."]}, "run_times": ["search of a film's placings with PET-MAD (168 atoms): 223 s on 16 vCPUs (AMD EPYC).", "r²SCAN+rVV10 relaxation of a slab, 5 runs (72 to 168 atoms): 50 to 996 s each on 16 vCPUs (AMD EPYC, Intel Xeon).", "r²SCAN+rVV10 levels of a slab (168 atoms): 99 s on 16 vCPUs (AMD EPYC)."]}